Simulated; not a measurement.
{"formula": "Na3AcBi2Se6", "space_group": "C2/m", "property": "refractive index and optical absorption", "method": {"name": "r²SCAN with spin–orbit coupling, by independent particles, with the shift that would give HSE06's gap without the coupling, and without excitons, local fields or phonons", "program": "dft", "known_error": "In our tests it missed 15 measured gaps of compounds of Tl, Pb or Bi by 0.4 eV on average, mostly too low, and eight refractive indices were 4% too high."}, "notes": ["Each transition is smeared by 0.1 eV, which limits how well an onset is placed.", "The remaining notes are on the crystal's structure and ground state.", "Without spin–orbit coupling, the gap in r²SCAN+rVV10 of a compound of Pb, Bi or Po can be far wider than the real one, as it is in PbTe and Bi₂Te₃.", "With spin–orbit coupling a gap in r²SCAN+rVV10 is usually too narrow, so it needn't be nearer the real one than the gap without."], "values": {"refractive_index_at_long_wavelengths": 2.94, "electronic_permittivity": 8.63, "refractive_index_at_589_nm": 3.86, "refractive_index_at_589_nm_by_polarisation": {"nearly perpendicular to the ab plane": 3.49, "along b": 4.03, "at 3° from a": 4.04}, "birefringence_at_long_wavelengths": 0.197, "birefringence_at_589_nm": 0.549, "abbe_number": null, "onset_of_direct_absorption_at_1_per_μm_eV": 2.13, "onset_above_band_gap_eV": 0.18, "onset_of_direct_absorption_at_10_per_μm_eV": 2.24, "direct_absorption_at_589_nm_per_μm": 0, "efficiency_of_an_ideal_solar_cell_0.5_μm_thick_by_direct_absorption_percent": 18.0}, "structure": {"cell": {"a": 7.407, "b": 12.842, "c": 7.388, "beta": 109.53}, "sites": [["Na", "2a", 0, 0, 0], ["Na", "4g", 0, 0.3323, 0], ["Bi", "4h", 0, 0.167, 0.5], ["Ac", "2d", 0, 0.5, 0.5], ["Se", "4i", 0.2354, 0, 0.7469], ["Se", "8j", 0.2454, 0.1738, 0.2562]], "relaxed_in": "r²SCAN+rVV10", "starting_structure": "a calculated one from the Alexandria database"}, "ground_state": {"method": "r²SCAN+rVV10", "program": "dft", "energy_above_hull_meV_per_atom": 1, "magnetic_order": "none"}, "notes_on_the_results": {"notes": ["Every transition is moved up by 0.27 eV, which without the coupling would make the least direct gap 2.82 eV, as in HSE06. The coupling narrows r²SCAN's least direct gap by 0.69 eV, to 1.86 eV, which the shift makes 2.13 eV. It narrows r²SCAN's band gap by 0.70 eV, and the same change turns the 2.65 eV in HSE06 into 1.95 eV.", "All polarisations reach 1 per μm together, at 2.13 eV.", "Up to 9 eV, the mean ε₂, smoothed by 0.1 eV, has peaks of 14 at 3.1 eV, 13 at 4.5 eV and 5.9 at 7.3 eV.", "The mean index rises by 0.1958 from 656 to 486 nm, for an Abbe number of 14.7, which doesn't count, since the crystal absorbs at or near those wavelengths.", "Sunlight (AM1.5G) offers 15.7 mA/cm² above the band gap of 1.95 eV, of which a film 500 nm thick on a mirror, with no reflection at its front, absorbs 11.9 by direct transitions. With only the radiative loss of a perfect absorber with that gap, a film's efficiency would be 18.0%.", "Without the coupling, by the same functional and shift, absorption would reach 1 per μm at 2.83 eV, which is 0.18 eV above its band gap of 2.65 eV; the spread between polarisations would be 0.09 eV; the index at 589 nm would be 3.18; the Abbe number would be 5.7; a film's efficiency would be 6.0%."]}, "run_times": {"this_property": ["r²SCAN single point, 2 runs (12 atoms): 19 s (3×3×3 k-mesh) and 57 s (5×5×5 k-mesh) on 4 vCPUs (Intel Xeon).", "r²SCAN single point with band energies (12 atoms, 3×3×3 k-mesh, bands at 77 k-points): 16 s on 16 vCPUs (Intel Xeon).", "r²SCAN single point with band energies, 2 runs (12 atoms, 3×3×3 k-mesh): 33 s (bands at 17 k-points) and 35 s (bands at 45 k-points) on 4 vCPUs (Intel Xeon).", "HSE06 single point with band energies (12 atoms, 3×3×3 k-mesh, bands at 10 k-points): 36 s on 32 vCPUs (Intel Xeon).", "r²SCAN+SOC single point with band energies (12 atoms, 3×3×3 k-mesh, with a search for the band edges over many further k-points): 12 min on 16 vCPUs (Intel Xeon).", "r²SCAN+SOC single point with independent-particle optics (12 atoms, 108 k-points, 864-point k-mesh for the optics, 144 empty bands): 49 min on 32 vCPUs (Intel Xeon).", "r²SCAN single point with independent-particle optics (12 atoms, 108 k-points, 864-point k-mesh for the optics, 72 empty bands): 3.7 min on 16 vCPUs (Intel Xeon).", "r²SCAN single point with independent-particle optics (12 atoms, 60 k-points, 72 empty bands, k·p interpolation between the k-points): 34 min on 4 vCPUs (Intel Xeon).", "Together these used 33 vCPU-hours."]}}